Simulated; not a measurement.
{"formula": "BaNi2(AsO4)2", "space_group": "R-3", "property": "surface energy and band edges", "of": {"face": "(0 1 -1 5)", "termination": "O, with O at 1.00 Å beneath it as cut"}, "method": {"name": "r²SCAN+U (U = 2.4 eV on Ni) on a slab, with HSE06 for the band edges that are marked so", "program": "dft", "known_error": "Magnets with a gap are untested, and on ten faces of other crystals ionisation energies were on average 0.8 eV too low in r²SCAN and 0.4 eV off in HSE06, and up to 1.7 and 1.1 too low. No slab in those tests had a U."}, "notes": ["The slab was started in the crystal's magnetic order, and no other was tried at the face.", "The band edges are the crystal's own, and leave out the face's states in the gap.", "The moments are sizes, for each element's outermost atoms, however deep those lie. Each is within a sphere whose radius is about 0.4 of its atom's shortest bond, so a change in that bond at the face changes the value by that alone.", "The cut isn't flat, but goes round some atoms.", "With a U, the d or f electrons at a face may have several states, and no other was sought.", "The slab is bare and stoichiometric. A learned potential (PET-OMat) chose its cut and starting positions, from which r²SCAN+U relaxed it, with its middle held. A reconstruction may have been missed.", "The remaining notes are on the crystal's structure and ground state.", "In our tests on oxides of divalent Mn or Ni, the gap in r²SCAN with a U was mostly too narrow, by up to 1.8 eV.", "r²SCAN+U can choose the wrong magnetic order, or give one to a crystal that really has none."], "caution": "Some of these results are doubtful; see the notes after them.", "structure": {"cell": {"a": 4.961, "c": 23.678}, "sites": [["Ba", "3a", 0, 0, 0], ["Ni", "6c", 0, 0, 0.1688], ["As", "6c", 0, 0, 0.4268], ["O", "6c", 0, 0, 0.3566], ["O", "18f", 0.01, 0.3341, 0.1157]], "relaxed_in": "r²SCAN+U (U = 2.4 eV on Ni)", "starting_structure": "a measured one from the Crystallography Open Database", "slab": {"atoms": 156, "thickness_A": 19.1, "surface_cell": {"a": 9.92, "b": 10.94, "gamma": 103.1}}}, "values": {"surface_energy_J_per_m2": 0.82, "ionisation_energy_eV": 7.68, "electron_affinity_eV": 3.88, "ionisation_energy_hse06_eV": 8.42, "electron_affinity_hse06_eV": 3.52, "gap_at_face_eV": 2.81, "filled_surface_states_above_valence_top_eV": 0.31, "empty_surface_states_below_conduction_bottom_eV": 0.67, "tensile_surface_stress_averaged_over_directions_N_per_m": 0.5, "outer_atoms_move_out_from_slab_middle_A": {"O": 0.04}, "moment_within_spheres_of_topmost_atoms_μB": {"Ni": 1.64}, "their_moment_within_spheres_in_the_crystal_μB": {"Ni": 1.71}}, "ground_state": {"method": "r²SCAN+U", "program": "dft", "energy_above_hull_meV_per_atom": 0, "magnetic_order": "antiferromagnetic"}, "notes_on_the_results": {"notes": ["Relaxing moves O atoms by up to 1.2 Å, so the values are of a face that has rearranged, and may no longer end as it was cut.", "The cut breaks 11.3 Ni–O (2.06 Å) and 7.6 Ba–O (2.92 to 3.19 Å) bonds per nm², for the two new faces together."]}, "run_times": {"this_property": ["The learned potential PET-OMat, first guess at the structure, which DFT may not use (26 atoms): 10 s on 4 vCPUs (AMD EPYC).", "The learned potential PET-OMat, screening and relaxations of candidate slabs, 5 runs: from 9 s (at most 96 atoms) to 8.2 min (at most 200 atoms, 7 faces) on 16 vCPUs, summing to 17 min.", "r²SCAN+U relaxation in a fixed cell, 6 runs (spin-polarised, cell with vacuum): from 58 s (52 atoms, 8 k-points, 5 steps) to 7.5 min (156 atoms, 4 k-points, 6 steps) on 16 vCPUs (AMD EPYC), summing to 17 min.", "r²SCAN+U single point, 12 runs (spin-polarised): from 14 s (26 atoms, 45 k-points) to 4.1 min (156 atoms, 6 k-points, cell with vacuum) on 16 vCPUs (AMD EPYC), summing to 15 min.", "r²SCAN+U single point with band energies, 5 runs (spin-polarised): from 11 s (26 atoms, 16 k-points, bands at 1 k-point) to 9.3 min (156 atoms, 6 k-points, bands at 14 k-points, cell with vacuum) on 16 vCPUs (AMD EPYC), summing to 17 min.", "HSE06 single point (26 atoms, 16 k-points, spin-polarised): 44 s on 16 vCPUs (AMD EPYC).", "HSE06 single point, 2 runs (52 atoms, 6 k-points, spin-polarised, cell with vacuum): 51 to 54 min each on 16 vCPUs (AMD EPYC).", "HSE06 single point (104 atoms, 4 k-points, spin-polarised, cell with vacuum): 4.5 h on 32 vCPUs (Intel Xeon).", "Together these used 190 vCPU-hours.", "These runs were for 3 cuts of its faces together."]}}